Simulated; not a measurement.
{"formula": "CsCu3S2", "space_group": "P-3m1", "property": "phonon spectrum", "method": {"name": "harmonic phonons by finite displacements in r²SCAN+rVV10", "program": "The DFT code for the forces and phonopy 4.13 for the interpolation, with our own scripts for the force constants and sums", "known_error": "In our tests of r²SCAN on insulators without moments, the highest optical frequency at Γ, without any longitudinal shift, was typically 1.3% from the measured one (91 crystals) and the entropy at 298 K 1.2% (62), with nine in ten within about 6 and 4%, but one soft polar mode was 30% too low."}, "notes": ["The force constants are from frozen waves at 4 distinct wavevectors, on a superlattice that is at least 10 Å across.", "The LO–TO splitting is from Born charges and ε∞ found by perturbation theory with r²SCAN.", "The optical frequencies at Γ are without the shift of the longitudinal modes.", "The sums over the modes are given whether or not the crystal survives to each temperature, and leave out anharmonicity and thermal expansion.", "An instability between the calculated wavevectors could be missed, as could a weak one to a uniform strain.", "The Debye temperature is that of a Debye spectrum with the same mean frequency, and can lie far from the usual one, which rests on the sound waves.", "The dispersion's lines are in the reciprocal axes of the conventional cell, and run from Γ up to the wave that doubles the primitive cell. A point with * is interpolated, which is least sure for the lowest branches, and can make a real mode imaginary. At ζ = 0 the longitudinal modes have their shift for that direction.", "The remaining notes are on the crystal's structure and ground state.", "r²SCAN+rVV10 puts Cu's and Ag's filled d levels too high, so such a compound's gap is typically 0.6 to 1.1 eV too narrow, and can close."], "structure": {"cell": {"a": 5.278, "c": 6.517}, "sites": [["Cs", "1a", 0, 0, 0], ["Cu", "3f", 0.5, 0, 0.5], ["S", "2d", "1/3", "2/3", 0.2657]], "relaxed_in": "r²SCAN+rVV10", "starting_structure": "a calculated one from the Materials Project"}, "values": {"has_imaginary_modes": false, "highest_frequency_cm-1": 441, "optical_frequencies_at_gamma_cm-1": [66, 66, 69, 76, 99, 99, 132, 132, 155, 258, 258, 355, 355, 365, 435], "highest_longitudinal_frequency_at_gamma_cm-1": 441, "frequencies_at_zone_boundary_cm-1": {"L": [27, 31, 60, 69, 75, 76, 93, 94, 95, 108, 114, 140, 268, 294, 310, 351, 401, 421], "A": [42, 42, 45, 57, 57, 68, 76, 97, 97, 132, 132, 156, 257, 257, 355, 355, 366, 441], "M": [45, 52, 58, 60, 62, 83, 94, 94, 95, 109, 111, 140, 267, 295, 309, 351, 401, 422]}, "dispersion_cm-1": {"(ζ, 0, 0)": {"ζ = 0": [0, 0, 0, 66, 68, 69, 76, 99, 101, 133, 135, 155, 258, 258, 355, 362, 365, 435], "ζ = 1/8*": [16, 17, 30, 66, 66, 70, 77, 98, 99, 130, 132, 152, 259, 262, 350, 354, 376, 434], "ζ = 1/4*": [32, 32, 57, 60, 65, 73, 81, 94, 97, 124, 125, 147, 262, 272, 336, 353, 387, 430], "ζ = 3/8*": [45, 47, 50, 62, 71, 78, 88, 90, 95, 116, 116, 142, 266, 285, 320, 352, 396, 425], "ζ = 1/2": [45, 52, 58, 60, 62, 83, 94, 94, 95, 109, 111, 140, 267, 295, 309, 351, 401, 422]}, "(ζ, ζ, 0)": {"ζ = 0": [0, 0, 0, 66, 68, 69, 76, 99, 101, 133, 135, 155, 258, 258, 355, 362, 365, 435], "ζ = 1/6*": [20, 52, 56, 60, 68, 71, 84, 92, 96, 120, 125, 145, 265, 275, 331, 352, 390, 429], "ζ = 1/4*": [29, 44, 54, 73, 75, 76, 87, 94, 96, 106, 123, 137, 270, 288, 314, 350, 402, 421], "ζ = 1/3*": [38, 38, 39, 79, 79, 86, 87, 87, 98, 101, 129, 129, 273, 300, 300, 349, 412, 412], "ζ = 1/2": [45, 52, 58, 60, 62, 83, 94, 94, 95, 109, 111, 140, 267, 295, 309, 351, 401, 422]}, "(0, 0, ζ)": {"ζ = 0": [0, 0, 0, 66, 66, 76, 82, 99, 99, 133, 133, 157, 258, 258, 355, 355, 365, 441], "ζ = 1/8*": [14, 14, 14, 66, 66, 76, 81, 98, 98, 132, 132, 157, 258, 258, 355, 355, 365, 441], "ζ = 1/4*": [26, 26, 28, 63, 63, 76, 77, 98, 98, 132, 132, 157, 257, 257, 355, 355, 365, 441], "ζ = 3/8*": [37, 37, 40, 60, 60, 72, 76, 97, 97, 132, 132, 156, 257, 257, 355, 355, 366, 441], "ζ = 1/2": [42, 42, 45, 57, 57, 68, 76, 97, 97, 132, 132, 156, 257, 257, 355, 355, 366, 441]}}, "density_of_states": {"bin_width_cm-1": 25, "percent_of_modes": [2, 11, 16, 21, 8, 8, 1, 0, 0, 0, 7, 4, 3, 3, 5, 3, 5, 3]}, "mean_frequency_cm-1": 168, "mean_frequency_by_element_cm-1": {"Cs": 59, "Cu": 138, "S": 268}, "debye_temperature_of_the_mean_frequency_K": 323, "widest_gap_cm-1": 100, "branch_groups": [{"branches": 12, "range_cm-1": [0, 157], "kinetic_energy_percent": {"Cu": 62, "Cs": 25, "S": 13}}, {"branches": 6, "range_cm-1": [257, 441], "kinetic_energy_percent": {"S": 75, "Cu": 25}}], "zero_point_energy_meV_per_atom": 31.3, "vibrational_free_energy_meV_per_atom": {"50 K": 30, "100 K": 23, "200 K": -1, "298 K": -37, "600 K": -187, "1000 K": -446}, "vibrational_entropy_J_per_K_mol_atoms": {"50 K": 7.6, "100 K": 16.9, "200 K": 30.0, "298 K": 38.9, "600 K": 55.6, "1000 K": 68.2}, "isochoric_heat_capacity_J_per_K_mol_atoms": {"50 K": 10.7, "100 K": 16.3, "200 K": 21.2, "298 K": 23.0, "600 K": 24.4, "1000 K": 24.8}, "isochoric_specific_heat_at_298_K_J_per_g_K": 0.356, "mean_on_site_force_constant_N_per_m": {"Cs": 30, "Cu": 118, "S": 162}, "rms_displacement_along_one_axis_at_298_K_Å": {"Cs": 0.164, "Cu": 0.157, "S": 0.153}, "rms_displacement_along_one_axis_at_0_K_Å": {"Cs": 0.05, "Cu": 0.055, "S": 0.057}, "rms_displacement_by_axis_at_298_K_Å": {"Cs": {"c": 0.17, "perpendicular to c": 0.161}, "Cu": {"c": 0.17, "perpendicular to c": 0.149}, "S": {"c": 0.152, "perpendicular to c": 0.154}}}, "ground_state": {"method": "r²SCAN+rVV10", "program": "dft", "energy_above_hull_meV_per_atom": 15, "magnetic_order": "none"}, "notes_on_the_results": {"notes": ["The zone's boundary is listed only where a wave doubles the cell. The softest mode there has 43% of its kinetic energy on Cs, 39% on Cu and 18% on S, and moves the atoms mostly perpendicular to c."]}, "run_times": {"this_property": ["r²SCAN+rVV10 single point, 9 runs (6 atoms, 144 k-points): 10 to 21 s each on 4 vCPUs (AMD EPYC), summing to 2.5 min.", "r²SCAN+rVV10 single point, 16 runs (12 atoms, 72 k-points): 9 to 12 s each on 16 vCPUs (AMD EPYC), summing to 2.8 min.", "r²SCAN DFPT permittivity and Born charges with their ground state (6 atoms, 100 k-points, further k-points of its own for the field's response): 31 s on 4 vCPUs (AMD EPYC 9R45).", "phonopy, phonon spectrum and thermal properties from given force constants (6 atoms): 2 s on 4 vCPUs (AMD EPYC).", "phonopy, phonon density of states from given force constants (6 atoms): 1 s on 4 vCPUs (AMD EPYC).", "phonopy, phonon dispersion from given force constants (6 atoms): 2 s on 4 vCPUs (AMD EPYC).", "Together these used 57 vCPU-minutes."]}}